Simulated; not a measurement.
{"formula": "Ti3SiC2", "space_group": "P6_3/mmc", "property": "phonon spectrum", "method": {"name": "harmonic phonons by finite displacements in r²SCAN", "program": "The DFT code for the forces and phonopy 4.13 for the interpolation, with our own scripts for the force constants and sums", "known_error": "In our tests on crystals that r²SCAN makes metals without moments, the entropy at 298 K was typically 2% from the measured one and at worst 13% too low (13 crystals), the highest optical frequency at Γ, without any longitudinal shift, typically 4% and at worst 14% (14), and the zone's boundary wasn't tested."}, "notes": ["The force constants are from frozen waves at 8 distinct wavevectors, on a superlattice that is at least 12 Å across.", "The electrons are smeared by 0.15 eV, which weakens any anomaly that comes from the Fermi surface.", "The sums over the modes are given whether or not the crystal survives to each temperature, and leave out anharmonicity, thermal expansion and the electrons' part.", "The k-points can move a metal's low modes far: in our tests a denser mesh raised one by half in one metal, and made a large imaginary one real in another.", "An instability that the Fermi surface causes between the calculated wavevectors could be missed, as could a weak one to a uniform strain.", "The Debye temperature is that of a Debye spectrum with the same mean frequency, and can lie far from the usual one, which rests on the sound waves.", "The dispersion's lines are in the reciprocal axes of the conventional cell, and run from Γ up to the wave that doubles the primitive cell. A point with * is interpolated, which is least sure for the lowest branches, and can make a real mode imaginary."], "values": {"has_imaginary_modes": false, "highest_frequency_cm-1": 705, "optical_frequencies_at_gamma_cm-1": [92, 92, 132, 132, 137, 192, 192, 196, 196, 206, 225, 225, 275, 275, 277, 277, 283, 337, 380, 409, 441, 563, 573, 615, 615, 616, 616, 618, 618, 618, 618, 679, 682], "frequencies_at_zone_boundary_cm-1": {"A": [55, 55, 55, 55, 83, 83, 161, 161, 161, 161, 217, 217, 217, 217, 247, 247, 276, 276, 276, 276, 360, 360, 430, 430, 569, 569, 616, 616, 616, 616, 618, 618, 618, 618, 681, 681], "M": [137, 140, 146, 146, 261, 267, 268, 274, 274, 275, 282, 294, 299, 299, 302, 313, 322, 352, 355, 361, 366, 391, 410, 420, 582, 587, 594, 597, 605, 606, 615, 615, 657, 659, 703, 705], "L": [138, 138, 146, 146, 262, 262, 273, 273, 275, 275, 285, 285, 299, 299, 309, 309, 333, 333, 361, 361, 380, 380, 416, 416, 584, 584, 596, 596, 605, 605, 615, 615, 658, 658, 704, 704]}, "dispersion_cm-1": {"(ζ, 0, 0)": {"ζ = 0": [0, 0, 0, 92, 92, 132, 132, 137, 192, 192, 196, 196, 206, 225, 225, 275, 275, 277, 277, 283, 337, 380, 409, 441, 563, 573, 615, 615, 616, 616, 618, 618, 618, 618, 679, 682], "ζ = 1/4": [111, 134, 142, 153, 179, 189, 207, 208, 231, 236, 241, 243, 259, 288, 290, 291, 292, 306, 311, 338, 362, 391, 394, 408, 575, 579, 608, 609, 618, 618, 620, 621, 639, 640, 665, 666], "ζ = 1/2": [137, 140, 146, 146, 261, 267, 268, 274, 274, 275, 282, 294, 299, 299, 302, 313, 322, 352, 355, 361, 366, 391, 410, 420, 582, 587, 594, 597, 605, 606, 615, 615, 657, 659, 703, 705]}, "(ζ, ζ, 0)": {"ζ = 0": [0, 0, 0, 92, 92, 132, 132, 137, 192, 192, 196, 196, 206, 225, 225, 275, 275, 277, 277, 283, 337, 380, 409, 441, 563, 573, 615, 615, 616, 616, 618, 618, 618, 618, 679, 682], "ζ = 1/3*": [114, 114, 138, 138, 282, 290, 290, 292, 292, 292, 306, 312, 312, 315, 315, 328, 336, 352, 367, 367, 370, 370, 389, 394, 581, 581, 586, 586, 633, 635, 654, 654, 656, 656, 676, 677], "ζ = 1/2": [137, 140, 146, 146, 261, 267, 268, 274, 274, 275, 282, 294, 299, 299, 302, 313, 322, 352, 355, 361, 366, 391, 410, 420, 582, 587, 594, 597, 605, 606, 615, 615, 657, 659, 703, 705]}, "(0, 0, ζ)": {"ζ = 0": [0, 0, 0, 92, 92, 132, 132, 137, 192, 192, 196, 196, 206, 225, 225, 275, 275, 277, 277, 283, 337, 380, 409, 441, 563, 573, 615, 615, 616, 616, 618, 618, 618, 618, 679, 682], "ζ = 1/4*": [28, 28, 43, 79, 79, 119, 143, 143, 179, 179, 207, 207, 221, 223, 223, 271, 276, 276, 276, 276, 346, 373, 417, 439, 565, 572, 616, 616, 616, 616, 618, 618, 618, 618, 680, 682], "ζ = 1/2": [55, 55, 55, 55, 83, 83, 161, 161, 161, 161, 217, 217, 217, 217, 247, 247, 276, 276, 276, 276, 360, 360, 430, 430, 569, 569, 616, 616, 616, 616, 618, 618, 618, 618, 681, 681]}}, "density_of_states": {"bin_width_cm-1": 40, "percent_of_modes": [0, 0, 2, 10, 2, 5, 12, 16, 7, 10, 3, 0, 0, 0, 8, 15, 8, 3]}, "mean_frequency_cm-1": 390, "mean_frequency_by_element_cm-1": {"Ti": 302, "Si": 225, "C": 605}, "debye_temperature_of_the_mean_frequency_K": 749, "widest_gap_cm-1": 122, "branch_groups": [{"branches": 24, "range_cm-1": [0, 441], "kinetic_energy_percent": {"Ti": 72, "Si": 25}}, {"branches": 12, "range_cm-1": [563, 705], "kinetic_energy_percent": {"C": 95}}], "zero_point_energy_meV_per_atom": 72.6, "vibrational_free_energy_meV_per_atom": {"50 K": 73, "100 K": 72, "200 K": 65, "298 K": 52, "600 K": -23, "1000 K": -177}, "vibrational_entropy_J_per_K_mol_atoms": {"50 K": 0.4, "100 K": 2.7, "200 K": 9.6, "298 K": 16.1, "600 K": 30.7, "1000 K": 42.8}, "isochoric_heat_capacity_J_per_K_mol_atoms": {"50 K": 1.4, "100 K": 6.0, "200 K": 14.0, "298 K": 18.4, "600 K": 22.9, "1000 K": 24.2}, "isochoric_specific_heat_at_298_K_J_per_g_K": 0.564, "mean_on_site_force_constant_N_per_m": {"Ti": 280, "Si": 102, "C": 266}, "rms_displacement_along_one_axis_at_298_K_Å": {"Ti": 0.053, "Si": 0.096, "C": 0.059}, "rms_displacement_along_one_axis_at_0_K_Å": {"Ti": 0.036, "Si": 0.057, "C": 0.05}, "rms_displacement_by_axis_at_298_K_Å": {"Ti": {"c": 0.054, "perpendicular to c": 0.052}, "Si": {"c": 0.056, "perpendicular to c": 0.111}, "C": {"c": 0.062, "perpendicular to c": 0.057}}}, "measured": ["The measured heat capacity is 18.33 J/(K·mol of atoms), at room temperature (Barsoum et al., Journal of Physics and Chemistry of Solids, 1999).", "The measured highest Raman-active phonon that isn't an LO mode is 673 cm⁻¹, at 300 K, by Raman scattering, on a single grain of a polycrystal (Spanier et al., Physical Review B, 2005).", "A measured heat capacity is at constant pressure, and so tends to lie above one at constant volume. It also includes any share of the spins and of the conduction electrons.", "A measured frequency includes anharmonicity, which a harmonic one leaves out, and a mode that the measurement doesn't see can lie higher.", "Measured: Debye temperature 813 K (312 MAX phase, from elastic constants).", "Measured: Debye temperature 784 K (312 MAX phase, from elastic constants).", "Measured: heat capacity 110 J/(mol K), or 18.33 J/(K·mol of atoms) (polycrystal, 295 K).", "Measured: heat capacity 110 J/(mol K) (ceramic, 298 K).", "Measured: highest zone-centre phonon 673 cm⁻¹ (Raman).", "Measured: highest zone-centre phonon 678 cm⁻¹ (highest Raman-active mode, A1g, Raman spectroscopy)."], "structure": {"cell": {"a": 3.067, "c": 17.68}, "sites": [["Ti", "2a", 0, 0, 0], ["Ti", "4f", "1/3", "2/3", 0.1349], ["Si", "2b", 0, 0, 0.25], ["C", "4f", "1/3", "2/3", 0.5725]], "relaxed_in": "r²SCAN", "starting_structure": "a measured one from the Crystallography Open Database"}, "ground_state": {"method": "r²SCAN", "program": "dft", "energy_above_hull_meV_per_atom": 0, "magnetic_order": "none"}, "notes_on_the_results": {"notes": ["The zone's boundary is listed only where a wave doubles the cell. The softest mode there has 75% of its kinetic energy on Ti, 12% on C and 12% on Si, and moves the atoms mostly perpendicular to c."]}, "run_times": {"this_property": ["r²SCAN single point (12 atoms, 768 k-points): 8 s on 4 vCPUs (AMD EPYC).", "r²SCAN single point, 47 runs: from 18 s (12 atoms, 768 k-points) to 6.1 min (48 atoms, 192 k-points) on 16 vCPUs, summing to 93 min.", "phonopy, phonon spectrum and thermal properties from given force constants (12 atoms): 2 s on 4 vCPUs (Intel Xeon).", "phonopy, phonon density of states from given force constants (12 atoms): 2 s on 4 vCPUs (Intel Xeon).", "phonopy, phonon dispersion from given force constants (12 atoms): 1 s on 4 vCPUs (Intel Xeon).", "Together these used 25 vCPU-hours."]}}